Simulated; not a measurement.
{"material": "amorphous SiO₂/largely crystalline HfO₂ with an oxide layer of 75% Ba and 25% Dy", "family": "dipole layers between amorphous silica and largely crystalline hafnia", "design": {"dopant": "Ba", "codopant": "Dy", "share": 25}, "added_cations_1e14_per_cm2": {"Ba": 5.44, "Dy": 1.81}, "method": "Learned potentials made this structure. NEP89 quenched the two films, and PET-MAD relaxed them, and then, with every mass set to 25 u, melted the middle of the stack at 5000 K, held it at 3200 K for 4.5 ps, cooled it to 1400 K in 9 ps and then to 100 K, and relaxed it. r²SCAN in our DFT code at 500 eV (PAW, Γ point, dipole correction) then relaxed it for up to 12 steps, towards 0.12 eV/Å. Atoms tagged 0 stayed where the potentials put them, and those tagged 2 moved as one body. The undoped stacks' and crystalline oxides' values were calculated beforehand in our DFT code, with the same PAW files. A threshold shift is the vacuum step of a blank, which is the same stack with a layer of HfO₂, less this stack's. The learned potential is poor for open 4f shells, so it melted Y in place of Dy, and only the DFT relaxation tells the two apart. There Dy is trivalent, with its 4f electrons held in the core, so their levels are left out of the gap.", "check_against_measurements": "This method missed its check: for six elements, differences between mean shifts were 0.32 V off, where 0.25 was allowed and predicting no change gives 0.44. That supports a large change's direction, and not its size. The other quantities are unchecked. No measured shift was compared for Ba. Measured with Dy alone, in other stacks: about −0.25 V from a 1 nm cap, of which an unknown share reached the interface (Van Elshocht et al., Journal of Vacuum Science and Technology B 27, 209, 2009).", "limits": "There is no silicon channel, gate metal or fixed charge, and the layer was put at the interface by hand. The potentials have no explicit long-range electrostatics. PET-MAD's energies favour large dipoles more than r²SCAN's do, so it probably exaggerates differences between layers. The slab's free faces can set its gap. The melt's height is fixed by an assumed volume for each oxide, which the added thickness mostly repeats.", "note": "This is one small glass. Its step scatters from glass to glass by 0.6 to 1.2 V, depending on the layer, so only the mean of many is a prediction. A state's shares are as our DFT code divides it among the atoms, and another division would give other shares.", "caution": "Some of these results are doubtful; see the notes after them.", "zero_of_the_shifts": "The blank only adds HfO₂ to HfO₂, which should shift nothing, yet its vacuum step lies 0.26 ± 0.05 V from that of the stack with no layer, for an unknown cause. So the zero of these shifts is unsure by about that much, and those from the blank were mostly more negative than the measured ones.", "threshold_shift_of_all_cells_V": {"mean": -1.202, "standard_error": 0.08, "cells": 128, "mean_from_the_stack_with_no_layer": -0.937}, "r2SCAN": {"vacuum_step_hafnia_less_silica_eV": 1.05, "slab_gap_eV": 3.074, "highest_filled_state_shares": {"O": 0.92, "Si": 0.0, "Hf": 0.03, "Dy": 0.0, "Ba": 0.05}, "lowest_empty_state_shares": {"O": 0.72, "Si": 0.22, "Hf": 0.0, "Dy": 0.0, "Ba": 0.05}, "threshold_shift_V": -2.945, "largest_force_left_eV_per_angstrom": 0.116, "dopants": {"Ba": {"effective_coordination_number": 5.71, "oxygen_bond_angstrom": 2.717, "share_of_its_oxygens_on_Si": 0.59, "share_of_its_oxygens_on_Hf": 0.45}, "Dy": {"effective_coordination_number": 5.33, "oxygen_bond_angstrom": 2.265, "share_of_its_oxygens_on_Si": 0.73, "share_of_its_oxygens_on_Hf": 0.36}}, "Si_O_Si_bridges": 42, "oxygens_on_one_Si": 12, "O_O_bonds": 0}, "structure_from_the_learned_potentials": {"cell_angstrom": [10.5, 10.5, 30.0], "elements": "O O O O Si Si O Si Si Si Si O O Si O O O O Si O O O Si O O O Si Si O Si Si Si Si O O O O Si O O O Si O Si O O O O Si O O O O O O Si Si O Si O O O O O Si O O O O Si O O Hf O O O O O O O O O O O O O O Hf O Hf O Hf O O Hf O O O O O Hf Hf O Hf O O O O O Hf O Hf Hf Hf O Hf O Hf O Hf O O O O O O Hf Hf Hf O Hf O O O Hf Hf Hf O O O O Hf Hf O O Dy Ba O O O O Ba O Ba Dy O O Ba Ba O Ba", "tags": "11100110101111110100100100100100010101110111101110000011010011101010010111211112112221122211221212112121222222211222121212121112221211212112111211111111111111111", "positions_angstrom": [[1.507, 4.775, 11.411], [9.957, 6.916, 14.812], [1.214, 9.359, 16.966], [1.158, 9.436, 7.498], [10.282, 9.322, 8.304], [6.824, 6.668, 12.806], [0.989, 2.508, 10.293], [3.871, 9.848, 6.812], [1.683, 4.218, 16.319], [7.702, 5.45, 6.764], [4.34, 0.062, 9.606], [4.156, 7.076, 11.108], [2.683, 6.513, 13.24], [9.369, 8.123, 13.952], [5.968, 10.072, 12.322], [1.627, 2.778, 17.137], [6.388, 6.367, 6.564], [10.493, 0.415, 11.75], [8.786, 3.986, 9.157], [4.925, 8.612, 6.642], [10.26, 4.61, 9.413], [4.45, 1.598, 9.134], [5.206, 7.167, 7.325], [8.206, 9.381, 11.039], [5.641, 7.363, 8.89], [8.546, 9.056, 5.724], [4.371, 10.311, 12.603], [4.771, 2.083, 7.62], [7.656, 3.997, 6.029], [1.202, 4.12, 9.997], [1.164, 9.407, 5.886], [3.706, 4.853, 8.22], [9.131, 0.048, 6.127], [4.795, 5.03, 9.476], [3.899, 6.18, 7.285], [7.917, 3.746, 10.478], [9.299, 10.493, 7.757], [7.926, 2.634, 11.652], [1.496, 2.169, 12.946], [5.397, 7.112, 13.488], [9.624, 7.906, 7.844], [9.778, 9.548, 11.327], [4.031, 0.736, 13.83], [5.964, 3.989, 13.555], [5.878, 10.006, 9.744], [0.422, 7.996, 5.478], [3.688, 0.055, 11.086], [6.624, 6.499, 11.181], [5.355, 6.413, 10.17], [3.931, 3.467, 7.389], [6.352, 2.299, 7.488], [4.395, 0.877, 6.577], [0.125, 0.099, 5.421], [2.744, 9.601, 5.627], [5.941, 3.811, 15.136], [0.423, 2.007, 11.798], [9.46, 7.758, 6.208], [10.243, 8.452, 12.458], [7.792, 2.586, 6.835], [8.871, 6.288, 5.988], [7.136, 5.208, 13.379], [7.522, 1.27, 10.885], [7.922, 7.728, 13.28], [8.246, 1.367, 5.845], [6.874, 10.309, 10.998], [8.867, 2.793, 8.046], [0.671, 4.084, 15.058], [2.251, 5.004, 8.919], [7.91, 5.144, 8.369], [3.965, 7.295, 12.767], [3.472, 9.816, 8.4], [0.028, 9.199, 9.899], [1.9, 2.506, 19.228], [8.718, 7.968, 18.738], [1.467, 9.495, 24.577], [6.08, 7.827, 18.873], [1.445, 5.702, 17.09], [8.433, 6.085, 20.833], [5.698, 2.473, 20.509], [6.709, 5.997, 24.579], [5.708, 9.508, 20.749], [8.556, 4.25, 18.936], [1.781, 7.745, 22.76], [9.525, 9.5, 24.527], [9.521, 6.004, 24.534], [0.732, 0.806, 18.887], [0.463, 2.453, 20.759], [5.562, 0.747, 24.148], [4.312, 4.254, 22.567], [8.154, 6.0, 23.058], [3.164, 9.49, 20.803], [4.582, 7.743, 20.394], [4.312, 0.747, 22.562], [7.037, 4.249, 22.764], [7.249, 5.97, 19.035], [7.036, 0.748, 22.763], [3.19, 6.004, 20.909], [4.268, 6.007, 24.525], [5.696, 5.988, 20.529], [5.998, 4.252, 18.72], [5.566, 4.249, 24.151], [4.572, 0.734, 20.376], [7.036, 7.749, 22.766], [4.642, 4.237, 20.39], [1.785, 0.747, 22.76], [9.564, 0.749, 22.573], [9.523, 2.498, 24.528], [6.71, 9.499, 24.579], [1.782, 4.251, 22.754], [2.9, 9.496, 23.043], [4.268, 9.5, 24.517], [9.868, 0.744, 20.492], [1.905, 9.51, 19.028], [0.319, 0.747, 24.154], [9.563, 4.251, 22.574], [5.561, 7.748, 24.152], [3.255, 0.749, 18.807], [0.32, 4.248, 24.155], [0.783, 7.63, 18.923], [0.317, 7.746, 24.158], [0.475, 9.484, 20.56], [1.466, 5.994, 24.578], [8.424, 9.451, 20.953], [1.466, 2.501, 24.571], [7.346, 6.123, 17.066], [3.304, 4.292, 18.878], [7.262, 2.518, 19.043], [2.902, 5.998, 23.046], [8.152, 9.499, 23.056], [4.269, 2.499, 24.516], [9.83, 4.233, 20.501], [6.71, 2.498, 24.575], [7.553, 2.326, 17.077], [3.191, 2.482, 20.871], [8.154, 2.498, 23.054], [9.846, 7.734, 20.463], [2.901, 2.5, 23.041], [6.009, 0.632, 18.783], [8.432, 2.474, 20.87], [9.564, 7.746, 22.573], [0.778, 4.224, 19.112], [1.918, 5.923, 19.286], [7.173, 9.499, 19.345], [4.311, 7.747, 22.564], [3.179, 4.245, 15.621], [10.415, 7.637, 16.913], [9.796, 1.095, 16.77], [8.555, 0.633, 18.954], [3.287, 7.677, 18.826], [4.563, 4.255, 12.855], [9.468, 2.668, 12.168], [1.626, 10.269, 14.358], [3.586, 8.881, 12.949], [1.55, 7.157, 10.783], [2.408, 4.233, 13.479], [9.522, 9.461, 14.835], [0.46, 6.011, 20.77], [4.888, 1.961, 16.425], [8.507, 4.452, 15.721], [6.861, 2.795, 12.831], [4.796, 5.975, 16.667]]}, "structure_after_r2SCAN": {"cell_angstrom": [10.5, 10.5, 30.0], "elements": "O O O O Si Si O Si Si Si Si O O Si O O O O Si O O O Si O O O Si Si O Si Si Si Si O O O O Si O O O Si O Si O O O O Si O O O O O O Si Si O Si O O O O O Si O O O O Si O O Hf O O O O O O O O O O O O O O Hf O Hf O Hf O O Hf O O O O O Hf Hf O Hf O O O O O Hf O Hf Hf Hf O Hf O Hf O Hf O O O O O O Hf Hf Hf O Hf O O O Hf Hf Hf O O O O Hf Hf O O Dy Ba O O O O Ba O Ba Dy O O Ba Ba O Ba", "tags": "11100110101111110100100100100100010101110111101110000011010011101010010111211112112221122211221212112121222222211222121212121112221211212112111211111111111111111", "positions_angstrom": [[1.526, 4.694, 11.368], [10.091, 6.792, 14.566], [1.419, 9.064, 16.657], [1.158, 9.436, 7.498], [10.282, 9.322, 8.304], [6.938, 6.556, 12.722], [1.015, 2.462, 10.156], [3.871, 9.848, 6.812], [1.807, 4.004, 16.044], [7.702, 5.45, 6.764], [4.38, 0.05, 9.584], [4.227, 7.032, 11.092], [2.815, 6.398, 13.208], [9.461, 8.027, 13.806], [6.083, 10.003, 12.217], [1.715, 2.531, 16.793], [6.388, 6.367, 6.564], [10.495, 0.377, 11.661], [8.786, 3.986, 9.157], [4.925, 8.612, 6.642], [10.26, 4.606, 9.392], [4.45, 1.598, 9.134], [5.206, 7.167, 7.325], [8.265, 9.302, 10.873], [5.641, 7.363, 8.89], [8.546, 9.056, 5.724], [4.497, 10.232, 12.56], [4.771, 2.083, 7.62], [7.656, 3.997, 6.029], [1.201, 4.084, 9.946], [1.164, 9.407, 5.886], [3.706, 4.853, 8.22], [9.131, 0.048, 6.127], [4.824, 5.005, 9.435], [3.899, 6.18, 7.285], [7.932, 3.712, 10.47], [9.299, 10.493, 7.757], [8.042, 2.557, 11.602], [1.679, 2.041, 12.738], [5.52, 6.96, 13.448], [9.624, 7.906, 7.844], [9.82, 9.502, 11.246], [4.2, 0.68, 13.774], [6.114, 3.895, 13.434], [5.939, 10.037, 9.634], [0.422, 7.996, 5.478], [3.765, -0.033, 11.07], [6.702, 6.441, 11.097], [5.401, 6.373, 10.149], [3.931, 3.467, 7.389], [6.352, 2.299, 7.488], [4.395, 0.877, 6.577], [0.125, 0.099, 5.421], [2.744, 9.601, 5.627], [6.058, 3.764, 15.005], [0.519, 1.934, 11.684], [9.46, 7.758, 6.208], [10.294, 8.377, 12.319], [7.792, 2.586, 6.835], [8.871, 6.288, 5.988], [7.311, 5.083, 13.208], [7.662, 1.21, 10.793], [7.996, 7.663, 13.161], [8.246, 1.367, 5.845], [6.961, 10.269, 10.884], [8.867, 2.793, 8.046], [0.839, 3.939, 14.745], [2.251, 5.004, 8.919], [7.91, 5.144, 8.369], [4.084, 7.205, 12.756], [3.472, 9.816, 8.4], [0.126, 9.164, 9.857], [2.074, 2.23, 18.897], [8.956, 7.732, 18.405], [1.677, 9.222, 24.235], [6.286, 7.558, 18.555], [1.535, 5.468, 16.819], [8.645, 5.82, 20.477], [5.899, 2.202, 20.187], [6.92, 5.724, 24.238], [5.915, 9.244, 20.428], [8.762, 3.978, 18.57], [1.992, 7.472, 22.418], [9.735, 9.227, 24.185], [9.731, 5.731, 24.192], [0.911, 0.524, 18.541], [0.666, 2.177, 20.419], [5.772, 0.474, 23.806], [4.522, 3.981, 22.225], [8.364, 5.727, 22.716], [3.379, 9.222, 20.43], [4.792, 7.473, 20.061], [4.522, 0.474, 22.22], [7.247, 3.976, 22.422], [7.444, 5.689, 18.737], [7.246, 0.475, 22.422], [3.409, 5.721, 20.569], [4.478, 5.734, 24.183], [5.899, 5.714, 20.194], [6.193, 3.978, 18.399], [5.776, 3.976, 23.81], [4.762, 0.464, 20.041], [7.246, 7.476, 22.424], [4.824, 3.965, 20.057], [1.995, 0.474, 22.418], [9.774, 0.476, 22.232], [9.734, 2.225, 24.187], [6.92, 9.226, 24.238], [1.992, 3.978, 22.412], [3.11, 9.223, 22.702], [4.479, 9.227, 24.175], [10.069, 0.472, 20.165], [2.098, 9.258, 18.727], [0.529, 0.474, 23.813], [9.773, 3.978, 22.233], [5.771, 7.475, 23.81], [3.446, 0.505, 18.444], [0.53, 3.975, 23.814], [1.022, 7.392, 18.653], [0.527, 7.473, 23.816], [0.693, 9.235, 20.261], [1.676, 5.72, 24.236], [8.638, 9.177, 20.612], [1.676, 2.228, 24.229], [7.571, 5.929, 16.775], [3.504, 4.017, 18.518], [7.444, 2.247, 18.759], [3.112, 5.726, 22.705], [8.362, 9.226, 22.714], [4.479, 2.226, 24.174], [10.03, 3.97, 20.168], [6.92, 2.225, 24.234], [7.682, 2.058, 16.768], [3.393, 2.213, 20.513], [8.364, 2.225, 22.712], [10.061, 7.48, 20.153], [3.111, 2.227, 22.7], [6.186, 0.366, 18.461], [8.639, 2.221, 20.524], [9.774, 7.472, 22.232], [0.984, 3.959, 18.802], [2.116, 5.66, 18.987], [7.36, 9.234, 19.031], [4.521, 7.474, 22.222], [3.32, 4.061, 15.403], [10.584, 7.351, 16.69], [9.847, 0.844, 16.474], [8.724, 0.374, 18.644], [3.52, 7.367, 18.472], [4.762, 4.171, 12.648], [9.594, 2.651, 12.075], [1.816, 10.192, 14.401], [3.747, 8.796, 12.954], [1.594, 7.09, 10.869], [2.6, 4.066, 13.3], [9.6, 9.381, 14.64], [0.666, 5.744, 20.453], [5.009, 1.849, 16.285], [8.69, 4.203, 15.546], [7.004, 2.64, 12.805], [4.954, 5.847, 16.447]]}, "notes_on_the_results": {"known_limit": "Where our DFT code holds a lanthanide's 4f shell in the core, it uses pslibrary's PAW files with an added f projector. That projector was set by agreement with VASP, so a repeat in VASP isn't wholly independent. "}, "run_times": ["melt and quench of 2 cells with the learned potential PET-MAD, 64 runs (161 atoms): 2,192 to 5,043 s each on 4 vCPUs (AMD EPYC, Intel Xeon).", "r²SCAN relaxation in our DFT code, 128 runs (161 atoms): 113 to 1,314 s each on 16 vCPUs (AMD EPYC, Intel Xeon).", "HSE06 single point in our DFT code, 4 runs (161 atoms): 537 to 1,134 s each on 16 vCPUs (AMD EPYC, Intel Xeon)."]}